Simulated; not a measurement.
{"formula": "Li3N", "space_group": "P6/mmm", "property": "the gap and the moments in a hybrid functional", "method": {"name": "a hybrid functional, starting from the crystal as relaxed in r²SCAN", "program": "dft", "settings": {"hybrid": "B3LYP"}, "run_in": "B3LYP", "as_run": ["The DFT code calculated the crystal as relaxed in r²SCAN, with no atom moved, in B3LYP, which has 20% exact exchange at every range, with parameters fitted to molecules."], "in_general": "Bands and any moments are made self-consistent in the hybrid from the ground state's magnetic order, with atoms held and without spin–orbit coupling. The less a crystal screens, the more exact exchange it needs. In our tests against 125 nonmagnetic solids' measured gaps, HSE06 was mostly nearer where PBE0 gave under 5 eV, which averaged 0.5 too wide. PBE0 was nearer above. Beyond 6.5 eV both fell short. The DFT code gives the levels and the moments, and our own scripts find the band edges among them."}, "notes": ["The DFT code calculated the crystal as relaxed in r²SCAN, with no atom moved, in B3LYP, which has 20% exact exchange at every range, with parameters fitted to molecules."], "structure": {"cell": {"a": 3.61, "c": 3.856}, "sites": [["Li", "1a", 0, 0, 0], ["Li", "2d", "1/3", "2/3", 0.5], ["N", "1b", 0, 0, 0.5]], "relaxed_in": "r²SCAN", "starting_structure": "a measured one from the Crystallography Open Database"}, "values": {"band_gap_by_B3LYP_in_eV": 2.67}, "notes_on_the_results": {"notes": ["Band gap (B3LYP): 2.67 eV, indirect, from A to Γ. The least direct gap is 2.88 eV, at Γ. r²SCAN's own gap is 1.48 eV, and its least direct gap is 1.69 eV."]}, "run_times": {"this_calculation": ["B3LYP single point with band energies (4 atoms, 448 k-points, bands at 4 k-points): 10 s on 16 vCPUs (AMD EPYC)."]}}